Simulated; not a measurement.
{"formula": "CsKFe2S4", "space_group": "C2", "property": "magnetocrystalline anisotropy and orbital moments", "method": {"name": "r²SCAN with spin–orbit coupling, in the projected form, by second variation, without the spins' canting", "program": "dft", "known_error": "On insulators with first-row d³ or high-spin d⁵ ions in our tests, it missed the measured anisotropy by up to 0.35 meV per magnetic atom. On eight of those in the DFT code, second variation missed by up to 0.13 meV, which was half of that crystal's measured value, and gave the wrong sign for one with a tiny anisotropy. r²SCAN has no unique form for spins that can tilt. On 60 random magnets with small cells, in the DFT code but with older PAW data and coarser k-meshes, the spin–orbit part in its multicollinear form, which we trust less, differed from the projected form's by a median of 21%, and had the other sign for 6."}, "notes": ["The anisotropy is for 0 K, and includes the dipolar energy. We haven't tested the orbital moments against measurements.", "The remaining notes are on the crystal's structure and ground state.", "Without a U, the gap in r²SCAN+rVV10 of a compound with moments on an open d shell can be several times too narrow.", "r²SCAN+rVV10 can choose the wrong magnetic order, or give one to a crystal that really has none."], "caution": "Some of these results are doubtful; see the notes after them.", "values": {"anisotropy_constant_MJ_per_m3": 0.0002, "anisotropy_energy_meV_per_magnetic_atom": 0.0001, "hard_axis": "[1 0 −4]", "direction_is_clear_of_the_known_error": false, "orbital_moments_μB": {"spins along b": {"Fe1": 0.032, "Fe2": 0.032}, "spins along [1 0 0.82]": {"Fe1": 0.033, "Fe2": 0.032}}}, "structure": {"cell": {"a": 7.189, "b": 11.79, "c": 5.448, "beta": 112.12}, "sites": [["Cs", "2a", 0, 0, 0], ["K", "2b", 0, 0.2888, 0.5], ["Fe", "2a", 0, 0.6466, 0], ["Fe", "2b", 0, 0.6512, 0.5], ["S", "4c", 0.1837, 0.5419, 0.3455], ["S", "4c", 0.1941, 0.7518, 0.8499]], "relaxed_in": "r²SCAN+rVV10", "starting_structure": "a calculated one from the Open Quantum Materials Database"}, "ground_state": {"method": "r²SCAN+rVV10", "program": "dft", "energy_above_hull_meV_per_atom": 14, "magnetic_order": "ferrimagnetic"}, "notes_on_the_results": {"notes": ["In the calculated order, spins are opposed in all of the Fe1–Fe2 pairs at 2.72 Å. An element's sites are numbered as they come in the structure. The real crystal's pattern can be another.", "Spin–orbit coupling is added to the collinear state by second variation. In r²SCAN the spin moments within atomic spheres are Fe1 3.25, Fe2 −3.26 μB. Without spin–orbit coupling, and on a rough k-mesh, the gap is about 1.3 eV.", "The easiest direction comes out as b. Spins along [1 0 0.82] cost 0.0001 meV per magnetic atom more, and along [1 0 −4], the hardest, 0.0483. The barrier between the first two is K = 0.0002 MJ/m³. K is less than semilocal functionals usually miss by in an insulator, so which direction is easier isn't settled.", "In meV per magnetic atom, the energy along [1 0 0.82] less that along b is made of −0.0056 from spin–orbit coupling in second variation and +0.0058 from the dipolar fields between the atoms (without a sample's shape). Half the change in each element's spin–orbit energy is Cs −0.0117, K −0.0006, Fe −0.0020, S +0.0089. That splits what two elements cause together equally between them, and would add up to the first part if second order were exact.", "Orbital moments are means over a site's atoms, projected on orthogonalised (Löwdin) atomic orbitals, in second variation, and positive where parallel to the atom's spin.", "The dipolar part is summed over the spin density of the run without spin–orbit coupling. It leaves out each atom's field on itself, taking an atom to be all the points that lie nearest to it. With touching spheres as the atoms, it would be +0.0063 meV per magnetic atom, in place of +0.0058.", "In its projected form, r²SCAN sees the spin density only along the direction that is being tested, so a tilt of the spins away from that direction has no exchange field. Symmetry lets the spins cant when they lie along some of these directions. The projected form leaves out the energy of that canting, which can exceed the whole anisotropy, and reverse its sign. Second variation in the multicollinear form, which includes canting but can also give an ion a false anisotropy, above all one of spin ½, would make the whole energy along [1 0 0.82] less that along b −0.0108 meV per magnetic atom, in place of +0.0001, and [0.41 0 1] the easiest direction.", "The finest k-mesh has 384 points, with a smearing of 0.05 eV. The directions are compared by their free energies at that smearing. The PAW data and the cutoff, of 561 eV, are the defaults of the DFT code.", "The remaining notes are on the crystal's structure and ground state.", "Its opposed Fe moments are equal, as in an antiferromagnet, and it counts as ferrimagnetic only because no symmetry relates their sites."]}, "run_times": {"this_property": ["r²SCAN single point (8 atoms, 48 k-points, spin-polarised): 46 s on 4 vCPUs (Intel Xeon).", "NumPy and SciPy, dipolar sum over the spin density: 11 s on 4 vCPUs (Intel Xeon).", "r²SCAN single point with force-theorem magnetic anisotropy, continued from the converged state, 3 runs (8 atoms, 48 k-points, spin-polarised): from 1.9 min to 6.3 min (384-point k-mesh for the non-self-consistent bands) on 4 vCPUs (Intel Xeon), summing to 13 min.", "Together these used 57 vCPU-minutes."]}}